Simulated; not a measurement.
{"formula": "V2O5", "space_group": "P2_1/c", "property": "orbital make-up of the electronic states", "method": {"name": "r²SCAN+rVV10, with Löwdin's projections of the states", "program": "our DFT code", "known_error": "In our tests on 61 crystals, our DFT code and VASP agreed within 0.05 eV on a centre and 1 point on a share nine times in ten, but another choice of orbitals often changes a share by 10 to 60% of itself, and typically moves a centre by 0.1 eV, or by 0.3 for an early metal's d and 0.7 for a metal's p."}, "notes": ["Our DFT code projects the states on free atoms' orbitals, made orthogonal by Löwdin's method, and our own script averages over energy, so counts and shares are approximate.", "A shell's centre is the mean energy of the middle 80% of its filled states, over all its element's atoms, and its marks are the means around their 10% and 90% points. Its count includes its share of the bonds, so a formally empty shell has one too.", "What a shell has below the lowest energy that is counted, as in the 2s bands of N, O and F, is left out, so its count can be short.", "Energies are from the valence-band top, and states are counted down to −12 eV. A shell may have gaps between its marks, so its centre is a mean and needn't be a level. Weight in a distant band can pull a mark far out, and the centre too.", "The shares of the highest filled and the lowest empty state are means over any states that are degenerate with them. Those within 0.3 eV can differ, since a flatter band nearby can outweigh that state.", "The rest of the states lies in shells that aren't named, such as most elements' outer s, or in no orbital, as between the atoms. Most metals' empty p shells aren't projected on, so their neighbours' counts and shares take in part of that weight.", "The remaining notes are on the crystal's structure and ground state.", "In our tests on thirteen oxides of pentavalent V, the gap in r²SCAN was from 13% narrower than the measured one to 30% wider, and more often wider."], "caution": "The crystal's structure or ground state is in some doubt; see the notes after the results.", "structure": {"cell": {"a": 9.756, "b": 5.182, "c": 7.327, "beta": 112.77}, "sites": [["V", "4e", 0.1111, 0.041, 0.2915], ["V", "4e", 0.3798, 0.7073, 0.2112], ["O", "4e", 0.0444, 0.1425, 0.7226], ["O", "4e", 0.1828, 0.5704, 0.6378], ["O", "4e", 0.2398, 0.479, 1.0226], ["O", "4e", 0.3621, -0.1183, 0.9107], ["O", "4e", 0.4727, 0.479, 0.7888]], "relaxed_in": "r²SCAN+rVV10", "starting_structure": "a calculated one from the Materials Project"}, "values": {"filled_shells": {"V 3d": {"electrons_per_atom": 2.9, "centre_eV": -3.25, "lower_mark_eV": -4.5, "upper_mark_eV": -1.3}, "O 2p": {"electrons_per_atom": 4.7, "centre_eV": -2.29, "lower_mark_eV": -4.3, "upper_mark_eV": -0.4}}, "shares_within_0.3_eV_of_the_valence_band_top_percent": {"O 2p": 95, "V 3d": 3, "the rest": 1}, "shares_within_0.3_eV_of_the_conduction_band_bottom_percent": {"V 3d": 88, "O 2p": 10, "the rest": 2}, "shares_of_the_highest_filled_state_percent": {"O 2p": 96, "V 3d": 2, "the rest": 1}, "shares_of_the_lowest_empty_state_percent": {"V 3d": 92, "O 2p": 6, "the rest": 2}}, "ground_state": {"method": "r²SCAN+rVV10", "program": "our DFT code", "energy_above_hull_meV_per_atom": 39, "magnetic_order": "none"}, "notes_on_the_results": {"notes": ["The remaining notes are on the crystal's structure and ground state.", "The crystal's relaxation moved far from the starting structure.", "The crystal's strongest bonds, judged by their lengths, formed layers before its relaxation, and now form a three-dimensional network.", "The crystal lies 39 meV per atom above another structure of this formula, one from our own calculations in space group P4/n.", "Another structure of this formula, a measured one (COD 2020756) in space group Pmmn, lies 26 meV per atom below the crystal."]}, "run_times": {"this_property": ["Our DFT code, r²SCAN+rVV10 single point with density of states (28 atoms, 60 k-points, 616-point k-mesh for the density of states): 68 s on 16 vCPUs (AMD EPYC)."]}}